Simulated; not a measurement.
{"fragment": "CH2", "formula": "CH2", "face": "Ir(100)", "about": "Part of a network of reactions for the thermal atomic layer deposition of Ir on itself. The slab was cut from the crystal at rev-vdW-DF2's lattice (a = 3.859 Å), and is 7.7 Å thick, with its lowest 60% of atoms held. In rev-vdW-DF2 its surface energy is 22% above that of the lowest face that was tried, (111). In rev-vdW-DF2's tests of this slab with Cl, CO and an adatom, a finer k-mesh than the energies' moved an energy of adsorption by up to 0.009 eV (0.5%), a wider cell (where the site was the same) by 0.02 eV (0.9%), and more held layers by 0.06 eV (3.3%), where the percentages are of those energies' mean size. This face is as it was cut. A real clean Ir(100) takes on a denser, nearly hexagonal top layer, which many adsorbates undo, and which wasn't calculated.", "method": "Plane-wave PAW DFT. rev-vdW-DF2 made the structures and vibrations, from starts that learned potentials proposed, and r²SCAN+rVV10, optB88-vdW and RPBE are single points on those structures. optB88-vdW is close kin to rev-vdW-DF2, so their agreement shows little, and RPBE has no dispersion, so it binds large fragments too weakly. A star marks what is adsorbed. Each fragment is alone in its cell on a clean face, where a film that grows is crowded and rough. Energies are electronic, with no zero-point energy unless they say so. The slab is Ir80, with its lowest 48 atoms held, in a cell of 1.19 nm² by 22.5 Å, with a dipole correction. Its k-mesh is 2×2 shifted for structures and 3×3 shifted for energies, which are extrapolated from a Gaussian smearing of 0.2 eV. Each energy had a search for lower electronic states. rev-vdW-DF2's also tested for a magnet, and the other methods have spin only where it found one. Free molecules and solids were relaxed in rev-vdW-DF2 too, in cells and meshes of their own, and each method has one cutoff for them and the slab. Atoms count as bonded within 1.22 times the sum of their covalent radii plus 0.1 Å, and hollows of different stacking aren't told apart. Wavenumbers are with the slab held still, so by the reduced mass the stretch of a bond to one of its atoms is too low, by up to about half where that atom is much the lighter.", "search": "The learned potential PET-MAD relaxed 32 starts, which were made by docking it at random sites. It then tried 16 changes to the lowest. Another learned potential relaxed 96 more starts. DFT relaxed 2 of the proposed structures.", "known_errors": ["Against 9 binding energies of H, O and small molecules on Ru, Rh and Ir, derived from measurements, the mean absolute error was 0.33 eV (29% of the mean size) in rev-vdW-DF2, 0.49 (43%) in r²SCAN+rVV10, 0.33 (29%) in optB88-vdW and 0.29 (25%) in RPBE. In rev-vdW-DF2, all of them were too strong. RPBE's error is mostly that of NH₃ and two alkanes, which it binds too weakly or not at all. In rev-vdW-DF2, 7 differences between them of over 0.2 eV (0.61 on average) were 25% off, and 100% had the right sign. So rev-vdW-DF2 missed our pass mark (0.2 eV and 25%, with differences under 50% off and 85% right in sign). Trends between faces are barely tested. No measured case had a halogen, a precursor or a large ligand, or was on Mo or a compound.", "A random 75 early fragments were searched again, about three times as hard and from another seed. In rev-vdW-DF2 that found a state over 0.1 eV lower (3% of a mean formation energy) in 6 of them, by at most 0.8 eV. The larger ones among them had had about 50 to 65 starts on PET-MAD, where later ones have 112."], "formation_energy_eV": {"reaction": "CH4(g) → CH2* + H2(g)", "rev-vdW-DF2": 0.33, "r²SCAN+rVV10": 0.3, "optB88-vdW": 0.35, "RPBE": 0.78, "range": "0.48 eV, 109% of their mean size (0.05 eV without RPBE)", "signs": "agree"}, "in_rev-vdW-DF2": {"bonded": "C to 2 Ir", "bonds_to_the_slab_Å": {"C1–Ir(s)": [2.08, 2.08]}, "own_bonds_Å": {"C1–H2": 1.1, "C1–H3": 1.1}, "bader_charge_e": -0.2, "bader_charges_e": {"C1": -0.29, "H2": 0.05, "H3": 0.05}, "work_function_eV": {"clean": 5.81, "with_it": 5.63}, "d_band_centre_of_the_bonded_atoms_when_clean_eV": -2.02, "largest_move_of_a_slab_atom_Å": 0.08, "wavenumbers_cm-1": "150 347 568 667 695 850 1324 2951 3037", "poses_and_their_eV_above_it_on_the_structures_mesh": [["C to 2 Ir", 0.0], ["C to 2 Ir", 0.25]], "structure_Å": "C1 0.00 0.00 1.66; H2 0.00 0.92 2.27; H3 0.00 -0.92 2.27; Ir(s) 1.34 0.00 0.07; Ir(s) -1.34 0.00 0.07"}, "run_times": ["a search for a fragment's poses with the learned potential PET-MAD (83 atoms): 101 s on 16 vCPUs (Intel Xeon).", "relaxations with a learned potential, and not DFT (83 atoms): 5 s on one shared H100.", "rev-vdW-DF2 relaxation of a slab, 3 runs (80 to 83 atoms): 58 to 95 s each on 16 vCPUs (AMD EPYC, Intel Xeon).", "rev-vdW-DF2 single point on a slab, with a search for lower electronic states, 3 runs (80 to 83 atoms): 42 to 820 s each on 16 vCPUs (AMD EPYC, Intel Xeon).", "r²SCAN+rVV10 single point on a slab, with a search for lower electronic states, 2 runs (80 to 83 atoms): 184 to 344 s each on 16 vCPUs (AMD EPYC, Intel Xeon).", "optB88-vdW single point on a slab, with a search for lower electronic states, 2 runs (80 to 83 atoms): 99 to 185 s each on 16 vCPUs (Intel Xeon).", "RPBE single point on a slab, with a search for lower electronic states, 2 runs (80 to 83 atoms): 84 to 163 s each on 16 vCPUs (Intel Xeon).", "rev-vdW-DF2 force constants of an adsorbate by finite differences in the DFT code (83 atoms): 469 s on 16 vCPUs (AMD EPYC)."]}